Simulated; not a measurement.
{"material": "amorphous Hf₅₃Ba₃₅Zr₁₂ oxide", "nominal_atomic_percent": {"Ba": 13.21, "Hf": 20.0, "O": 62.26, "Zr": 4.53}, "how_its_cells_were_made": "The learned potential PET-MAD-S 1.6 cooled 6 melts of about 100 atoms (starting temperature 4200 to 4500 K) at 92 to 99 K/ps, with its pressure corrected to DFT's, to 45% of their starting temperature, and then to 300 K in a few ps. VASP, in r²SCAN+rVV10 without spin, then relaxed each glass's atoms and volume at 0 K. Springs kept the hot anions from pairing. So fast a quench leaves more disorder than a real glass has, and the composition may really crystallise or unmix.", "cell": "Number 6 of 6. One cell's values scatter about the glass's.", "atoms_in_the_cell": {"Ba": 13, "Hf": 20, "O": 61, "Zr": 4}, "structure": {"method": "A learned potential's quench, last relaxed in r²SCAN+rVV10 by our DFT code.", "cubic_cell_side_angstrom": 11.56, "positions_angstrom": {"Ba": [[3.26, 3.96, 7.11], [1.18, 9.51, 7.67], [8.57, 8.35, 8.53], [7.98, 1.86, 0.26], [8.92, 10.22, 5.38], [1.86, 10.69, 0.79], [5.08, 11.54, 6.36], [5.46, 10.06, 9.89], [10.94, 2.04, 6.88], [10.22, 3.56, 3.32], [0.28, 2.93, 11.09], [7.8, 5.61, 1.23], [5.24, 4.68, 3.71]], "Hf": [[2.57, 0.98, 9.16], [8.92, 6.38, 5.41], [10.05, 11.53, 2.3], [1.27, 0.18, 4.39], [2.01, 6.27, 5.0], [5.88, 10.83, 2.11], [11.46, 5.81, 8.09], [9.08, 4.68, 9.68], [8.16, 0.46, 8.36], [10.48, 10.98, 10.03], [4.23, 1.87, 0.94], [2.67, 6.72, 10.49], [3.47, 8.94, 4.35], [5.81, 7.24, 6.16], [7.43, 3.62, 6.61], [4.66, 7.73, 1.4], [7.19, 1.65, 3.78], [5.55, 6.09, 9.36], [1.56, 6.16, 1.85], [10.43, 7.7, 3.0]], "O": [[9.37, 4.01, 11.42], [2.98, 7.24, 3.14], [0.27, 10.87, 2.97], [10.84, 4.06, 8.76], [0.98, 5.9, 11.39], [4.79, 7.46, 10.77], [4.32, 1.94, 8.39], [9.8, 10.82, 8.03], [2.73, 4.39, 4.4], [2.82, 1.68, 11.04], [3.69, 5.36, 9.37], [1.07, 5.4, 6.53], [3.0, 10.82, 4.77], [0.94, 4.16, 1.91], [7.03, 10.53, 7.71], [10.25, 7.95, 4.94], [6.66, 0.99, 9.62], [5.08, 8.94, 5.42], [0.49, 6.24, 3.64], [9.84, 6.48, 7.2], [4.71, 11.41, 0.54], [7.71, 3.26, 2.74], [8.33, 10.13, 10.42], [9.15, 4.2, 5.8], [6.93, 5.52, 5.7], [10.94, 9.01, 9.67], [3.32, 10.86, 8.42], [9.5, 7.64, 0.68], [7.9, 3.32, 8.67], [6.21, 2.67, 5.25], [10.4, 10.53, 0.47], [1.93, 8.5, 11.0], [2.0, 8.22, 5.52], [9.4, 9.43, 2.73], [7.92, 11.25, 1.63], [5.83, 1.4, 2.23], [3.32, 6.25, 0.85], [10.19, 6.39, 9.81], [0.39, 7.8, 1.57], [1.59, 2.22, 8.07], [0.89, 2.14, 4.45], [8.09, 1.57, 6.71], [0.82, 0.05, 9.9], [3.8, 3.52, 1.98], [9.13, 0.96, 3.87], [5.82, 7.55, 8.11], [6.44, 11.26, 4.04], [10.53, 1.64, 1.44], [5.86, 6.71, 2.38], [4.27, 9.47, 2.48], [6.43, 9.08, 0.98], [9.56, 1.19, 9.8], [7.37, 5.78, 10.11], [4.08, 6.33, 5.66], [9.19, 6.16, 3.35], [0.23, 11.28, 5.91], [5.81, 4.46, 7.99], [7.71, 7.92, 5.9], [5.5, 3.02, 11.26], [2.66, 1.18, 2.39], [1.24, 6.96, 8.98]], "Zr": [[8.48, 9.42, 0.72], [5.82, 2.76, 9.34], [2.14, 3.05, 3.03], [11.35, 7.63, 11.03]]}}, "density": {"method": "The volume that VASP's r²SCAN+rVV10 gave after the learned potential's quench.", "known_error": "It was 4% from the measured density (root mean square) in 45 oxide glasses and dense films.", "g_per_cm3": 7.2}, "thermal_conductivity": {"method": "Calculated by the harmonic theory of Allen and Feldman, in r²SCAN+rVV10 without spin, by our plane-wave PAW DFT code. That relaxed the cell's atoms again at its volume, to 0.003 eV/Å, and found its force constants by perturbation theory, at 500 eV and Γ. They were interpolated to 4×4×4 wavevectors, with the long-ranged forces of the Born charges. A mode's diffusivity sums its couplings to the others by the heat flux, and we gave that sum's delta function a Gaussian's standard deviation of 0.94 meV, which is four spacings of the lower half of the modes. The modes have Bose–Einstein statistics, and the structure is frozen at every temperature. Anharmonicity, the long free paths of sound waves, any electrons' heat and a film's interfaces are left out.", "known_error": "It usually reads low, and it failed its check on films. For about 55 bulk oxide glasses at room temperature, it gave a median 0.8 of the measured value, and 0.65 to 1.1 for eight in ten. About a quarter of those were measured as diffusivities, which we multiplied by our own heat capacities. For 19 oxide and nitride films the median was 0.8 too, but that range was 0.5 to 1.6, and it predicted the changes between one laboratory's films no better than assuming none. In–Zn and In–Ga–Zn oxides read 0.45 to 0.75, and no oxide of Hf or Zr could be checked. Other temperatures are nearly unchecked, and the cold values can be much lower still, as Si₃N₄'s was at 100 K.", "at_300_k_w_per_m_k": 0.602, "along_x_y_and_z_at_300_k_w_per_m_k": [0.628, 0.572, 0.607], "by_temperature_w_per_m_k": {"100 K": 0.346, "150 K": 0.445, "200 K": 0.516, "250 K": 0.567, "300 K": 0.602, "400 K": 0.646, "500 K": 0.67, "600 K": 0.685}}, "dielectric_response": {"method": "Perturbation theory in r²SCAN+rVV10 by our DFT code, on a shifted 2×2×2 mesh, with the ions' part from the harmonic modes at Γ. One soft mode can dominate that part in a cell.", "known_error": "These weren't themselves checked against measurements. In 356 oxide cells both constants were a median 2% above those of a method in VASP, whose static constant erred by about 25% against measured oxides. That one was 1.6 to 1.8 times too high for five of nine films with much La or Zr, and only 0.4 to 0.6 of the four highest measured constants, those of Nb₂O₅, SrTa₂O₆, LaLuO₃ and a bismuth borate.", "electronic_dielectric_constant": 3.8, "static_dielectric_constant": 16.2, "mean_born_charges_e": {"Ba": 2.77, "Hf": 4.52, "O": -2.37, "Zr": 4.5}}, "run_times": ["r²SCAN+rVV10 relaxation, perturbation theory with a field and Allen–Feldman sums in our DFT code (98 atoms): 952 s on 16 vCPUs (AMD EPYC)."]}